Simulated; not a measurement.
{"formula": "AgVP2S6", "space_group": "P2/c", "property": "phonon spectrum", "method": {"name": "harmonic phonons by finite displacements in r²SCAN+rVV10", "program": "The DFT code for the forces and phonopy 4.13 for the interpolation, with our own scripts for the force constants and sums", "known_error": "In our tests of r²SCAN on magnetic insulators, mostly with a U, the highest optical frequency at Γ, without any longitudinal shift, was typically 1% from the measured one and at worst 35% (17 crystals), and the entropy, which lacks the spins' part, up to 22% too low (4)."}, "notes": ["The force constants are from frozen waves at 8 distinct wavevectors, on a superlattice that is at least 11 Å across.", "The LO–TO splitting is from Born charges and ε∞ found by perturbation theory with PBEsol+U, on the crystal as relaxed in PBEsol+U, with a U of 2.4 eV on V, so the longitudinal modes and the highest frequency are less sure than the rest.", "The sums over the modes are given whether or not the crystal survives to each temperature, and leave out anharmonicity, thermal expansion and the spins' part.", "An instability between the calculated wavevectors could be missed, as could a weak one to a uniform strain.", "The Debye temperature is that of a Debye spectrum with the same mean frequency, and can lie far from the usual one, which rests on the sound waves.", "The dispersion's lines are in the reciprocal axes of the conventional cell, and run from Γ up to the wave that doubles the primitive cell. A point with * is interpolated, which is least sure for the lowest branches, and can make a real mode imaginary. At ζ = 0 the longitudinal modes have their shift for that direction.", "Wavevectors q are in the reciprocal axes of the conventional cell.", "The remaining notes are on the crystal's structure and ground state.", "Without a U, the gap in r²SCAN+rVV10 of a compound with moments on an open d shell can be several times too narrow.", "r²SCAN+rVV10 can choose the wrong magnetic order, or give one to a crystal that really has none."], "caution": "Some of these results are doubtful; see the notes after them.", "values": {"has_imaginary_modes": false, "highest_frequency_cm-1": 654, "optical_frequencies_at_gamma_cm-1": [20, 33, 34, 44, 49, 71, 72, 95, 107, 112, 119, 124, 132, 144, 146, 152, 154, 156, 163, 163, 178, 193, 197, 202, 204, 210, 213, 216, 224, 230, 231, 253, 255, 261, 276, 283, 284, 294, 295, 305, 308, 309, 326, 368, 374, 421, 426, 508, 512, 518, 525, 545, 549, 618, 621, 633, 653], "frequencies_at_zone_boundary_cm-1": {"q = (0, 1/2, 0)": [18, 20, 26, 26, 41, 49, 54, 60, 70, 74, 85, 110, 112, 114, 119, 142, 145, 146, 148, 150, 157, 162, 169, 174, 196, 196, 202, 206, 207, 212, 215, 224, 231, 233, 254, 254, 262, 276, 284, 288, 295, 297, 306, 308, 310, 324, 371, 373, 421, 426, 510, 514, 518, 526, 543, 550, 620, 620, 653, 654], "q = (1/2, 0, 0)": [20, 28, 33, 35, 36, 38, 48, 57, 70, 85, 98, 106, 111, 120, 120, 138, 141, 143, 149, 152, 152, 160, 161, 177, 184, 198, 199, 204, 212, 214, 214, 229, 231, 236, 250, 253, 264, 272, 277, 286, 293, 296, 306, 312, 314, 333, 368, 373, 423, 426, 508, 512, 520, 526, 541, 548, 618, 628, 633, 651], "q = (1/2, 1/2, 0)": [27, 30, 35, 37, 49, 51, 56, 57, 66, 79, 99, 112, 114, 114, 119, 136, 144, 145, 148, 151, 152, 157, 171, 173, 188, 192, 202, 203, 203, 215, 217, 229, 232, 234, 251, 252, 265, 271, 281, 286, 295, 298, 306, 311, 313, 329, 369, 373, 423, 426, 510, 512, 519, 526, 542, 546, 620, 627, 645, 647], "q = (1/2, 1/2, 1/2)": [31, 31, 37, 37, 50, 50, 71, 71, 90, 90, 103, 103, 121, 121, 128, 128, 142, 142, 160, 160, 165, 165, 168, 168, 178, 178, 196, 196, 202, 202, 229, 229, 232, 232, 256, 256, 268, 268, 279, 279, 302, 302, 306, 306, 318, 318, 366, 366, 429, 429, 508, 508, 539, 539, 548, 548, 622, 622, 648, 648], "q = (0, 1/2, 1/2)": [32, 32, 37, 37, 48, 48, 71, 71, 89, 89, 98, 98, 122, 122, 137, 137, 139, 139, 160, 160, 169, 169, 172, 172, 180, 180, 192, 192, 201, 201, 227, 227, 234, 234, 260, 260, 269, 269, 280, 280, 296, 296, 307, 307, 319, 319, 366, 366, 429, 429, 505, 505, 540, 540, 547, 547, 627, 627, 644, 644], "q = (1/2, 0, 1/2)": [32, 32, 38, 38, 47, 47, 83, 83, 89, 89, 93, 93, 123, 123, 128, 128, 141, 141, 161, 161, 163, 163, 168, 168, 179, 179, 195, 195, 203, 203, 228, 228, 233, 233, 256, 256, 269, 269, 279, 279, 302, 302, 306, 306, 318, 318, 366, 366, 429, 429, 507, 507, 540, 540, 548, 548, 622, 622, 648, 648], "q = (0, 0, 1/2)": [33, 33, 38, 38, 46, 46, 75, 75, 87, 87, 95, 95, 125, 125, 133, 133, 141, 141, 162, 162, 165, 165, 173, 173, 180, 180, 190, 190, 203, 203, 228, 228, 233, 233, 260, 260, 270, 270, 280, 280, 296, 296, 308, 308, 319, 319, 366, 366, 429, 429, 505, 505, 541, 541, 547, 547, 628, 628, 644, 644]}, "dispersion_cm-1": {"(ζ, 0, 0)": {"ζ = 0": [0, 0, 0, 20, 33, 34, 45, 49, 71, 72, 95, 107, 112, 119, 124, 133, 144, 146, 152, 154, 156, 163, 163, 178, 193, 197, 202, 204, 210, 213, 216, 224, 230, 231, 253, 255, 261, 276, 283, 284, 294, 295, 305, 308, 312, 329, 368, 374, 422, 426, 508, 512, 518, 525, 545, 549, 618, 622, 633, 653], "ζ = 1/4*": [15, 19, 29, 34, 34, 35, 47, 48, 70, 79, 96, 106, 111, 119, 123, 134, 143, 143, 151, 152, 155, 162, 162, 177, 188, 198, 201, 204, 212, 213, 215, 227, 231, 233, 252, 254, 263, 274, 279, 286, 294, 296, 305, 310, 313, 331, 368, 374, 423, 426, 508, 512, 519, 525, 543, 548, 618, 625, 633, 652], "ζ = 1/2": [20, 28, 33, 35, 36, 38, 48, 57, 70, 85, 98, 106, 111, 120, 120, 138, 141, 143, 149, 152, 152, 160, 161, 177, 184, 198, 199, 204, 212, 214, 214, 229, 231, 236, 250, 253, 264, 272, 277, 286, 293, 296, 306, 312, 314, 333, 368, 373, 423, 426, 508, 512, 520, 526, 541, 548, 618, 628, 633, 651]}, "(0, ζ, 0)": {"ζ = 0": [0, 0, 0, 20, 33, 34, 44, 49, 72, 75, 95, 107, 113, 119, 124, 132, 146, 148, 152, 154, 156, 163, 163, 178, 196, 197, 202, 204, 210, 213, 216, 224, 230, 232, 253, 255, 261, 276, 284, 289, 294, 295, 308, 309, 309, 326, 369, 374, 421, 426, 508, 515, 518, 525, 545, 549, 618, 621, 652, 653], "ζ = 1/4*": [12, 17, 21, 30, 37, 40, 45, 50, 74, 77, 86, 109, 113, 118, 120, 137, 143, 149, 150, 154, 157, 158, 167, 176, 196, 197, 201, 206, 210, 211, 215, 224, 231, 233, 253, 254, 262, 276, 284, 289, 295, 296, 307, 309, 310, 325, 370, 374, 421, 426, 509, 515, 518, 526, 544, 549, 619, 621, 652, 654], "ζ = 1/2": [18, 20, 26, 26, 41, 49, 54, 60, 70, 74, 85, 110, 112, 114, 119, 142, 145, 146, 148, 150, 157, 162, 169, 174, 196, 196, 202, 206, 207, 212, 215, 224, 231, 233, 254, 254, 262, 276, 284, 288, 295, 297, 306, 308, 310, 324, 371, 373, 421, 426, 510, 514, 518, 526, 543, 550, 620, 620, 653, 654]}, "(0, 0, ζ)": {"ζ = 0": [0, 0, 0, 20, 34, 40, 44, 49, 71, 72, 95, 107, 112, 119, 124, 133, 144, 146, 154, 156, 159, 163, 163, 178, 193, 197, 202, 204, 210, 216, 218, 224, 231, 231, 253, 255, 263, 276, 283, 284, 294, 295, 305, 308, 323, 326, 368, 374, 421, 426, 508, 512, 525, 533, 545, 549, 618, 631, 633, 653], "ζ = 1/4*": [21, 27, 32, 36, 41, 46, 54, 66, 78, 81, 101, 106, 116, 118, 128, 136, 137, 141, 150, 151, 167, 168, 172, 176, 187, 192, 195, 200, 203, 209, 219, 223, 230, 233, 259, 260, 268, 278, 284, 287, 287, 293, 305, 312, 317, 324, 366, 371, 424, 428, 507, 508, 533, 537, 546, 549, 623, 630, 636, 650], "ζ = 1/2": [33, 33, 38, 38, 46, 46, 75, 75, 87, 87, 95, 95, 125, 125, 133, 133, 141, 141, 162, 162, 165, 165, 173, 173, 180, 180, 190, 190, 203, 203, 228, 228, 233, 233, 260, 260, 270, 270, 280, 280, 296, 296, 308, 308, 319, 319, 366, 366, 429, 429, 505, 505, 541, 541, 547, 547, 628, 628, 644, 644]}}, "density_of_states": {"bin_width_cm-1": 40, "percent_of_modes": [7, 7, 8, 11, 12, 11, 7, 11, 2, 3, 3, 0, 4, 6, 0, 4, 3]}, "mean_frequency_cm-1": 255, "mean_frequency_by_element_cm-1": {"Ag": 49, "V": 199, "P": 403, "S": 250}, "debye_temperature_of_the_mean_frequency_K": 490, "widest_gap_cm-1": 76, "branch_groups": [{"branches": 34, "range_cm-1": [0, 236], "kinetic_energy_percent": {"S": 59, "Ag": 18, "V": 12, "P": 12}}, {"branches": 12, "range_cm-1": [250, 333], "kinetic_energy_percent": {"S": 78, "V": 16}}, {"branches": 2, "range_cm-1": [365, 374], "kinetic_energy_percent": {"S": 81, "P": 18}}, {"branches": 2, "range_cm-1": [421, 429], "kinetic_energy_percent": {"S": 70, "P": 29}}, {"branches": 6, "range_cm-1": [505, 551], "kinetic_energy_percent": {"P": 65, "S": 34}}, {"branches": 4, "range_cm-1": [618, 654], "kinetic_energy_percent": {"P": 61, "S": 39}}], "zero_point_energy_meV_per_atom": 47.5, "vibrational_free_energy_meV_per_atom": {"50 K": 47, "100 K": 43, "200 K": 27, "298 K": 2, "600 K": -115, "1000 K": -328}, "vibrational_entropy_J_per_K_mol_atoms": {"50 K": 4.0, "100 K": 10.0, "200 K": 20.6, "298 K": 28.6, "600 K": 44.6, "1000 K": 57.0}, "isochoric_heat_capacity_J_per_K_mol_atoms": {"50 K": 5.8, "100 K": 11.9, "200 K": 18.5, "298 K": 21.3, "600 K": 23.9, "1000 K": 24.5}, "isochoric_specific_heat_at_298_K_J_per_g_K": 0.516, "mean_on_site_force_constant_N_per_m": {"Ag": 23, "V": 145, "P": 366, "S": 156}, "rms_displacement_along_one_axis_at_298_K_Å": {"Ag": 0.219, "V": 0.109, "P": 0.105, "S": 0.124}, "rms_displacement_along_one_axis_at_0_K_Å": {"Ag": 0.063, "V": 0.048, "P": 0.048, "S": 0.056}, "rms_displacement_by_axis_at_298_K_Å": {"Ag": {"a": 0.24, "b": 0.167, "c": 0.241}, "V": {"a": 0.121, "b": 0.107, "c": 0.09}, "P": {"a": 0.121, "b": 0.096, "c": 0.095}, "S": {"a": 0.141, "b": 0.117, "c": 0.111}}}, "structure": {"cell": {"a": 6.768, "b": 10.647, "c": 5.929, "beta": 106.64}, "sites": [["Ag", "2e", 0, 0.0642, 0.25], ["V", "2e", 0, 0.4183, 0.25], ["P", "4g", 0.1705, 0.2529, 0.8004], ["S", "4g", 0.2284, 0.421, 0.9911], ["S", "4g", 0.2402, 0.2694, 0.4883], ["S", "4g", 0.2826, 0.1023, 0.9852]], "relaxed_in": "r²SCAN+rVV10", "starting_structure": "a measured one from the Crystallography Open Database"}, "ground_state": {"method": "r²SCAN+rVV10", "program": "dft", "energy_above_hull_meV_per_atom": 0, "magnetic_order": "antiferromagnetic"}, "notes_on_the_results": {"notes": ["The optical frequencies at Γ are without the shift of the longitudinal modes, which takes none above the highest.", "The zone's boundary is listed only where a wave doubles the cell. The softest mode there has 38% of its kinetic energy on S, 37% on Ag, 13% on P and 12% on V. Ag moves furthest.", "The displacements are rough, since they rest on long waves that slide layers, chains or molecules past one another.", "The forces are those of its calculated antiferromagnetic order at 0 K.", "The remaining notes are on the crystal's structure and ground state.", "Against the structure on which the magnetic orders were first compared, the lowest one's relaxation strains the crystal by up to 1.6% and shifts atoms by up to 0.13 Å."]}, "run_times": {"this_property": ["r²SCAN+rVV10 single point, 143 runs (spin-polarised): from 60 s (20 atoms, 128 k-points) to 4.3 min (40 atoms, 64 k-points) on 16 vCPUs, summing to 5.9 h.", "PBEsol+U single point, 4 runs (20 atoms, spin-polarised): from 13 s (12 k-points, light settings) to 31 s (24 k-points) on 4 vCPUs (AMD EPYC), summing to 88 s.", "PBEsol+U single point (20 atoms, 96 k-points, spin-polarised): 32 s on 16 vCPUs (AMD EPYC).", "PBEsol+U search for the lowest filling of the orbitals, 2 runs (20 atoms, 8 k-points, spin-polarised, light settings): 20 to 40 s each on 4 vCPUs (AMD EPYC).", "PBEsol+U relaxation, 2 runs (20 atoms, spin-polarised): 37 s (108 k-points, 2 steps) and 56 s (48 k-points, 9 steps) on 16 vCPUs (AMD EPYC).", "PBEsol+U single point with band energies, 3 runs (20 atoms, 108 k-points, spin-polarised): from 29 s (bands at 20 k-points) to 60 s (bands at 114 k-points) on 16 vCPUs (AMD EPYC), summing to 2.2 min.", "PBEsol+U DFPT permittivity and Born charges with their ground state (20 atoms, 108 k-points, 240-point k-mesh for the field's response in a reduced basis, spin-polarised): 11 min on 32 vCPUs (AMD EPYC).", "phonopy, phonon spectrum and thermal properties from given force constants (20 atoms): 10 s on 4 vCPUs (Intel Xeon).", "phonopy, phonon density of states from given force constants (20 atoms): 3 s on 4 vCPUs (Intel Xeon).", "phonopy, phonon dispersion from given force constants (20 atoms): 2 s on 4 vCPUs (Intel Xeon).", "Together these used 101 vCPU-hours."]}}